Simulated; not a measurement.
{"formula": "Sr5InSi2", "space_group": "I4/mcm", "property": "magnetic moments under pressure", "method": {"name": "r²SCAN, from cells of slightly less and more volume with the shape and atoms relaxed, at 0 K", "program": "dft", "known_error": "In our tests of r²SCAN on three strongly magnetic metals, the net moment's fall with pressure was within 12% of the measured one in two of them, but three times too small in YFe₂, and in 29 crystals whose d ln m/d ln V was 1 or more, another meta-GGA found no magnetic order in half, and typically differed by a factor of two in the rest."}, "caution": "The crystal's structure or ground state is in some doubt; see the notes after the results.", "values": {"log_moment_slope_with_log_volume": 0.18, "hydrostatic_bulk_modulus_GPa": 30.2}, "structure": {"cell": {"a": 8.251, "c": 16.394}, "sites": [["Sr", "4c", 0, 0, 0], ["Sr", "16l", 0.1771, 0.6771, 0.1347], ["In", "4a", 0, 0, 0.25], ["Si", "8h", 0.3939, 0.8939, 0]], "relaxed_in": "r²SCAN", "starting_structure": "a calculated one from the Alexandria database"}, "ground_state": {"method": "r²SCAN", "program": "dft", "energy_above_hull_meV_per_atom": 0, "magnetic_order": "antiferromagnetic", "kind_of_order_is_decided_in_this_method": false}, "notes_on_the_results": {"notes": ["With 2% less and more volume (steps of 0.02 in ln V), and the shape and atoms relaxed, in the same magnetic order, the pressure changes by +0.63 and −0.58 GPa, which is a bulk modulus of 30.2 GPa. Each 1% of volume changes a by 0.30% and c by 0.40%.", "The integral of the spin density's size, which is 0.17 μB per atom, changes by −0.40% when squeezed and by +0.32% when stretched, so d ln m/d ln V is 0.18.", "The remaining notes are on the crystal's structure and ground state.", "The magnetic order is undecided, since the lowest states are too close to rank with confidence. DFT often gives a metal weak moments that the real one lacks, so this one's may not be real."]}, "run_times": {"this_property": ["r²SCAN relaxation in a fixed cell, 5 runs (32 atoms, 100 k-points, spin-polarised): from 78 s (2 steps) to 2.5 min (3 steps) on 16 vCPUs (Intel Xeon), summing to 8.8 min."]}}